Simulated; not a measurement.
{"formula": "TlBiMn2O6", "space_group": "R3", "property": "electric field gradients and quadrupole couplings", "method": {"name": "r²SCAN+U (U = 1.7 eV on Mn)", "program": "dft", "known_error": "In our tests on 74 crystals, none a known magnet or with a U, 83 quadrupole couplings lay typically 10% from the measured ones, but small ones can be far off, and in four salts with nearly degenerate d orbitals Fe's Mössbauer splittings were mostly 1.6 to 3 times too large."}, "notes": ["The gradients are for atoms at rest. Vzz is the tensor's principal value of largest size. A coupling is the size of eQVzz/h, for the isotope's tabulated quadrupole moment Q (Stone, IAEA, INDC(NDS)-0833, 2021, and for Bi arXiv:2503.19488). A site's number counts its element's sites in the structure's order. The gradients are calculated with harder PAW data than usual, which can change the gradients at elements other than Bi by about a tenth.", "Spin–orbit coupling is left out, which can move the gradients at and beside Tl and Bi. In our tests it moved some heavy elements' by next to nothing, and Bi's in Bi₂Se₃ by over half.", "The gradients are those of the magnetic state, whose order, uneven filling of the orbitals or slight distortion can give a site a gradient or an asymmetry that the structure's symmetry forbids. Where it makes a site's atoms differ, the largest is given. An NQR line leaves out the hyperfine field of that order, which would split it.", "The remaining notes are on the crystal's structure and ground state.", "In our tests on oxides of divalent Mn or Ni, the gap in r²SCAN with a U was mostly too narrow, by up to 1.8 eV.", "r²SCAN+U can choose the wrong magnetic order, or give one to a crystal that really has none."], "caution": "The crystal's structure or ground state is in some doubt; see the notes after the results.", "structure": {"cell": {"a": 5.496, "c": 13.771}, "sites": [["Tl", "3a", 0, 0, 0], ["Bi", "3a", 0, 0, 0.4997], ["Mn", "3a", 0, 0, 0.2252], ["Mn", "3a", 0, 0, 0.7256], ["O", "9b", 0.0772, 0.3647, 0.2993], ["O", "9b", 0.0872, 0.757, 0.7986]], "relaxed_in": "r²SCAN+U (U = 1.7 eV on Mn)", "starting_structure": "a calculated one from the Alexandria database"}, "values": {"sites": {"Tl": {"Vzz_1e21_V_per_m2": 26.5, "asymmetry": 0.0}, "Bi": {"Vzz_1e21_V_per_m2": 2.82, "asymmetry": 0.0, "Vzz_axis": "along c", "isotope": "209Bi", "quadrupole_coupling_size_MHz": 28.8, "highest_NQR_line_MHz": 4.8}, "Mn1": {"Vzz_1e21_V_per_m2": 0.95, "asymmetry": 0.0, "isotope": "55Mn", "quadrupole_coupling_size_MHz": 7.58, "highest_NQR_line_MHz": 2.27}, "Mn2": {"Vzz_1e21_V_per_m2": -0.32, "asymmetry": 0.0, "isotope": "55Mn", "quadrupole_coupling_size_MHz": 2.52, "highest_NQR_line_MHz": 0.755}, "O1": {"Vzz_1e21_V_per_m2": -4.57, "asymmetry": 0.72, "isotope": "17O", "quadrupole_coupling_size_MHz": 2.83, "highest_NQR_line_MHz": 0.784}, "O2": {"Vzz_1e21_V_per_m2": 6.27, "asymmetry": 0.32, "isotope": "17O", "quadrupole_coupling_size_MHz": 3.88, "highest_NQR_line_MHz": 1.14}}}, "ground_state": {"method": "r²SCAN+U", "program": "dft", "energy_above_hull_meV_per_atom": 83, "magnetic_order": "ferromagnetic"}, "notes_on_the_results": {"notes": ["By Löwdin's projections, Bi's p orbital along the axis of Vzz holds 0.54 electrons, and the two across it 0.53 each on average. These counts move charge from anions to cations, so they compare only between sites with like neighbours, and to about 0.03 electron. In our tests an imbalance of under 0.2 electron followed the gradient poorly.", "The remaining notes are on the crystal's structure and ground state.", "The electrons with a U may settle in several states, and this is the lowest that a search found in this cell."]}, "run_times": {"this_property": ["r²SCAN+U single point with electric field gradients (10 atoms, 7×7×7 k-mesh, spin-polarised, 800 eV cutoff): 2.6 min on 4 vCPUs (Intel Xeon).", "r²SCAN+U single point (10 atoms, 7×7×7 k-mesh, spin-polarised): 1.9 min on 4 vCPUs (Intel Xeon).", "Together these used 18 vCPU-minutes."]}}